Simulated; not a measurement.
{"series": "Wet etching by HF, with 1 further water molecule: Si(SiH₃)–SiH₃, with H or F on the centre", "what_changes": "the number of F groups on the centre", "about": "These values are gathered from the members' own records, and the series may have further members that aren't given here. A pair of members is compared in the methods that have both. The methods disagree on it if two put it in opposite orders, each by more than any stated margin, and it's otherwise too close to tell if one is within that margin. Signs are counted likewise. A percentage is null where the mean size is within the margin. Agreement between methods doesn't show that they're right.", "quantities": [{"quantity": "the free-energy barrier at 25 °C, in kJ/mol, as the largest rise from the separate reactants, their complex or an intermediate", "methods_and_checks": ["Each cluster is a free molecule, whose name gives the bond that breaks after a dash, or as atoms 1 and 2 of its SMILES, and one step's rate isn't a film's etch rate. The functionals' values are def2-TZVPD single points by PySCF 2.15.1, in SMD water unless another continuum is named, on B3LYP-D4's structures, which a learned potential proposed, and with B3LYP-D4's vibrations. Any CCSD(T) is Psi4 1.11's DLPNO, with MP2's correction to the basis limit and ωB97M-V's solvation. The separate reactants are the cluster alone, and the etchant with its waters, each at 1 mol/L but for water, which is pure. Every method's barrier is along the path whose top is the lowest found by ωB97M-V, though it may start from a minimum beside that path, and every method's highest free energy is on that same path, which needn't be the lowest by the other methods. These calculations missed their check against measurements. ωB97M-V's barriers are 13 kJ/mol (17%) off on average for molecules in water, and order 49 of 53 clearly different pairs rightly, but its differences are about as far off as the measured ones are large. Against films' etch rates it's 27 kJ/mol (30%) off for Si, Ge and their compounds, and 44 (54%) too low for metals' oxides. It orders only 24 of 35 clear pairs of films rightly, and wrongly makes nitride faster than silica in dilute HF, and Ge slower than Si in H₂O₂."], "members": [{"member": "SiH₂(SiH₃)–SiH₃", "note": "Associative. Its record lists a doubt.", "ωB97M-V": 149.2, "PBE0-D3(BJ)": 155.2, "r²SCAN-D4": 149.6, "LC-ωPBE-D3(BJ)": 162.5, "CCSD(T)": 165.9, "ωB97M-V in C-PCM": 176.1}, {"member": "Si(SiH₃)F₂–SiH₃", "note": "Direct.", "ωB97M-V": 114.1, "PBE0-D3(BJ)": 117.9, "r²SCAN-D4": 106.3, "LC-ωPBE-D3(BJ)": 129.1, "CCSD(T)": 129.5, "ωB97M-V in C-PCM": 137.0}], "agreement": {"margin": 4.0, "all methods": {"on_each_member's_sign": {"agree": 2, "disagree": 0}, "on_each_pair's_order": {"agree": 1, "disagree": 0}}, "PBE0-D3(BJ) against ωB97M-V": {"on_each_member's_sign": {"agree": 2, "disagree": 0}, "on_each_pair's_order": {"agree": 1, "disagree": 0}, "mean_difference": 4.9, "mean_absolute_difference_as_percent_of_the_mean_size": 3.7, "mean_absolute_difference_in_changes_between_members_as_percent_of_their_mean_size": 6.3}, "r²SCAN-D4 against ωB97M-V": {"on_each_member's_sign": {"agree": 2, "disagree": 0}, "on_each_pair's_order": {"agree": 1, "disagree": 0}, "mean_difference": -3.7, "mean_absolute_difference_as_percent_of_the_mean_size": 3.1, "mean_absolute_difference_in_changes_between_members_as_percent_of_their_mean_size": 23.4}, "LC-ωPBE-D3(BJ) against ωB97M-V": {"on_each_member's_sign": {"agree": 2, "disagree": 0}, "on_each_pair's_order": {"agree": 1, "disagree": 0}, "mean_difference": 14.2, "mean_absolute_difference_as_percent_of_the_mean_size": 10.7, "mean_absolute_difference_in_changes_between_members_as_percent_of_their_mean_size": 4.8}, "CCSD(T) against ωB97M-V": {"on_each_member's_sign": {"agree": 2, "disagree": 0}, "on_each_pair's_order": {"agree": 1, "disagree": 0}, "mean_difference": 16.1, "mean_absolute_difference_as_percent_of_the_mean_size": 12.2, "mean_absolute_difference_in_changes_between_members_as_percent_of_their_mean_size": 3.7}, "ωB97M-V in C-PCM against ωB97M-V": {"on_each_member's_sign": {"agree": 2, "disagree": 0}, "on_each_pair's_order": {"agree": 1, "disagree": 0}, "mean_difference": 24.9, "mean_absolute_difference_as_percent_of_the_mean_size": 18.9, "mean_absolute_difference_in_changes_between_members_as_percent_of_their_mean_size": 11.4}}}, {"quantity": "the path's highest free energy above the separate reactants at 25 °C, in kJ/mol", "methods_and_checks": ["Each cluster is a free molecule, whose name gives the bond that breaks after a dash, or as atoms 1 and 2 of its SMILES, and one step's rate isn't a film's etch rate. The functionals' values are def2-TZVPD single points by PySCF 2.15.1, in SMD water unless another continuum is named, on B3LYP-D4's structures, which a learned potential proposed, and with B3LYP-D4's vibrations. Any CCSD(T) is Psi4 1.11's DLPNO, with MP2's correction to the basis limit and ωB97M-V's solvation. The separate reactants are the cluster alone, and the etchant with its waters, each at 1 mol/L but for water, which is pure. Every method's barrier is along the path whose top is the lowest found by ωB97M-V, though it may start from a minimum beside that path, and every method's highest free energy is on that same path, which needn't be the lowest by the other methods. These calculations missed their check against measurements. ωB97M-V's barriers are 13 kJ/mol (17%) off on average for molecules in water, and order 49 of 53 clearly different pairs rightly, but its differences are about as far off as the measured ones are large. Against films' etch rates it's 27 kJ/mol (30%) off for Si, Ge and their compounds, and 44 (54%) too low for metals' oxides. It orders only 24 of 35 clear pairs of films rightly, and wrongly makes nitride faster than silica in dilute HF, and Ge slower than Si in H₂O₂."], "members": [{"member": "SiH₂(SiH₃)–SiH₃", "ωB97M-V": 149.2, "PBE0-D3(BJ)": 155.2, "r²SCAN-D4": 149.6, "LC-ωPBE-D3(BJ)": 162.5, "CCSD(T)": 165.9, "ωB97M-V in C-PCM": 176.1}, {"member": "Si(SiH₃)F₂–SiH₃", "ωB97M-V": 114.1, "PBE0-D3(BJ)": 117.9, "r²SCAN-D4": 106.3, "LC-ωPBE-D3(BJ)": 129.1, "CCSD(T)": 129.5, "ωB97M-V in C-PCM": 137.0}], "agreement": {"margin": 4.0, "all methods": {"on_each_member's_sign": {"agree": 2, "disagree": 0}, "on_each_pair's_order": {"agree": 1, "disagree": 0}}, "PBE0-D3(BJ) against ωB97M-V": {"on_each_member's_sign": {"agree": 2, "disagree": 0}, "on_each_pair's_order": {"agree": 1, "disagree": 0}, "mean_difference": 4.9, "mean_absolute_difference_as_percent_of_the_mean_size": 3.7, "mean_absolute_difference_in_changes_between_members_as_percent_of_their_mean_size": 6.3}, "r²SCAN-D4 against ωB97M-V": {"on_each_member's_sign": {"agree": 2, "disagree": 0}, "on_each_pair's_order": {"agree": 1, "disagree": 0}, "mean_difference": -3.7, "mean_absolute_difference_as_percent_of_the_mean_size": 3.1, "mean_absolute_difference_in_changes_between_members_as_percent_of_their_mean_size": 23.4}, "LC-ωPBE-D3(BJ) against ωB97M-V": {"on_each_member's_sign": {"agree": 2, "disagree": 0}, "on_each_pair's_order": {"agree": 1, "disagree": 0}, "mean_difference": 14.2, "mean_absolute_difference_as_percent_of_the_mean_size": 10.7, "mean_absolute_difference_in_changes_between_members_as_percent_of_their_mean_size": 4.8}, "CCSD(T) against ωB97M-V": {"on_each_member's_sign": {"agree": 2, "disagree": 0}, "on_each_pair's_order": {"agree": 1, "disagree": 0}, "mean_difference": 16.1, "mean_absolute_difference_as_percent_of_the_mean_size": 12.2, "mean_absolute_difference_in_changes_between_members_as_percent_of_their_mean_size": 3.7}, "ωB97M-V in C-PCM against ωB97M-V": {"on_each_member's_sign": {"agree": 2, "disagree": 0}, "on_each_pair's_order": {"agree": 1, "disagree": 0}, "mean_difference": 24.9, "mean_absolute_difference_as_percent_of_the_mean_size": 18.9, "mean_absolute_difference_in_changes_between_members_as_percent_of_their_mean_size": 11.4}}}, {"quantity": "the free energy of the whole reaction with the neutral reagent, between separate molecules with no explicit water at 25 °C, in kJ/mol", "methods_and_checks": ["Each cluster is a free molecule, whose name gives the bond that breaks after a dash, or as atoms 1 and 2 of its SMILES, and one step's rate isn't a film's etch rate. The functionals' values are def2-TZVPD single points by PySCF 2.15.1, in SMD water unless another continuum is named, on B3LYP-D4's structures, which a learned potential proposed, and with B3LYP-D4's vibrations. Any CCSD(T) is Psi4 1.11's DLPNO, with MP2's correction to the basis limit and ωB97M-V's solvation. The separate reactants are the cluster alone, and the etchant with its waters, each at 1 mol/L but for water, which is pure.", "Against eight measured equilibria, ωB97M-V's net reactions are 28 kJ/mol (109%) too favourable for the four in which HF replaces a borate's OH, and 6 (47%) off on average for the rest.", "Against the NBS tables (Wagman et al., J. Phys. Chem. Ref. Data 11, Suppl. 2, 1982), ωB97M-V in SMD hydrates a lone HF 14 kJ/mol (43%) too weakly, and a water 4 kJ/mol (16%) too strongly, which by itself makes the side with HF too high."], "members": [{"member": "SiH₂(SiH₃)–SiH₃", "ωB97M-V": -104.9, "PBE0-D3(BJ)": -81.4, "r²SCAN-D4": -97.3, "LC-ωPBE-D3(BJ)": -89.7, "CCSD(T)": -98.3, "ωB97M-V in C-PCM": -106.2}, {"member": "Si(SiH₃)F₂–SiH₃", "ωB97M-V": -158.3, "PBE0-D3(BJ)": -135.7, "r²SCAN-D4": -154.2, "LC-ωPBE-D3(BJ)": -142.3, "CCSD(T)": -155.2, "ωB97M-V in C-PCM": -159.9}], "agreement": {"margin": 4.0, "all methods": {"on_each_member's_sign": {"agree": 2, "disagree": 0}, "on_each_pair's_order": {"agree": 1, "disagree": 0}}, "PBE0-D3(BJ) against ωB97M-V": {"on_each_member's_sign": {"agree": 2, "disagree": 0}, "on_each_pair's_order": {"agree": 1, "disagree": 0}, "mean_difference": 23.1, "mean_absolute_difference_as_percent_of_the_mean_size": 17.5, "mean_absolute_difference_in_changes_between_members_as_percent_of_their_mean_size": 1.7}, "r²SCAN-D4 against ωB97M-V": {"on_each_member's_sign": {"agree": 2, "disagree": 0}, "on_each_pair's_order": {"agree": 1, "disagree": 0}, "mean_difference": 5.85, "mean_absolute_difference_as_percent_of_the_mean_size": 4.4, "mean_absolute_difference_in_changes_between_members_as_percent_of_their_mean_size": 6.6}, "LC-ωPBE-D3(BJ) against ωB97M-V": {"on_each_member's_sign": {"agree": 2, "disagree": 0}, "on_each_pair's_order": {"agree": 1, "disagree": 0}, "mean_difference": 15.6, "mean_absolute_difference_as_percent_of_the_mean_size": 11.9, "mean_absolute_difference_in_changes_between_members_as_percent_of_their_mean_size": 1.5}, "CCSD(T) against ωB97M-V": {"on_each_member's_sign": {"agree": 2, "disagree": 0}, "on_each_pair's_order": {"agree": 1, "disagree": 0}, "mean_difference": 4.85, "mean_absolute_difference_as_percent_of_the_mean_size": 3.7, "mean_absolute_difference_in_changes_between_members_as_percent_of_their_mean_size": 6.6}, "ωB97M-V in C-PCM against ωB97M-V": {"on_each_member's_sign": {"agree": 2, "disagree": 0}, "on_each_pair's_order": {"agree": 1, "disagree": 0}, "mean_difference": -1.45, "mean_absolute_difference_as_percent_of_the_mean_size": 1.1, "mean_absolute_difference_in_changes_between_members_as_percent_of_their_mean_size": 0.6}}}]}